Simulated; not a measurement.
{"formula": "RbLi2MnCl6", "space_group": "P1", "property": "orbital make-up of the electronic states", "method": {"name": "r²SCAN+U+rVV10 (U = 1.7 eV on Mn), with Löwdin's projections of the states", "program": "our DFT code", "known_error": "In our tests on eleven compounds of Cr to Ni, VASP's U, which acts on other orbitals than our DFT code's, gave the d states 1 to 9 points more of the valence edge, in one made the lowest empty state another band's, and moved the d states' centre up by up to 0.4 eV and the anion's p down by up to 0.6 in the five where those were compared, while another choice of orbitals often changes a share by 10 to 60% of itself."}, "notes": ["Our DFT code projects the states on free atoms' orbitals, made orthogonal by Löwdin's method, and our own script averages over energy, so counts and shares are approximate.", "A shell's centre is the mean energy of the middle 80% of its filled states, over all its element's atoms, and its marks are the means around their 10% and 90% points. Its count includes its share of the bonds, so a formally empty shell has one too.", "Energies are from the valence-band top, and states are counted down to −12 eV, or −17 for Rb 4p and Cl 3p. A shell may have gaps between its marks, so its centre is a mean and needn't be a level. Weight in a distant band can pull a mark far out, and the centre too.", "The U lowers the filled states of the shell that it acts on and raises the empty ones, so these figures depend on its size.", "The shares of the highest filled and the lowest empty state are means over any states that are degenerate with them. Those within 0.3 eV can differ, since a flatter band nearby can outweigh that state.", "The rest of the states lies in shells that aren't named, such as most elements' outer s, or in no orbital, as between the atoms. Most metals' empty p shells aren't projected on, so their neighbours' counts and shares take in part of that weight.", "These states are calculated without spin–orbit coupling, which would split Rb 4p.", "The remaining notes are on the crystal's structure and ground state.", "In our tests on five chlorides and bromides, the gap in r²SCAN with a U was up to 1.5 eV too narrow.", "r²SCAN+U+rVV10 can choose the wrong magnetic order, or give one to a crystal that really has none."], "caution": "The crystal's structure or ground state is in some doubt; see the notes after the results.", "values": {"filled_shells": {"Rb 4p": {"electrons_per_atom": 6.0, "centre_eV": -8.66, "lower_mark_eV": -8.7, "upper_mark_eV": -8.6}, "Mn 3d": {"electrons_per_atom": 5.0, "centre_eV": -3.66, "lower_mark_eV": -4.6, "upper_mark_eV": -1.4}, "Cl 3p": {"electrons_per_atom": 5.6, "centre_eV": -1.78, "lower_mark_eV": -3.6, "upper_mark_eV": -0.7}}, "shares_within_0.3_eV_of_the_valence_band_top_percent": {"Cl 3p": 78, "Mn 3d": 20, "the rest": 2}, "shares_within_0.3_eV_of_the_conduction_band_bottom_percent": {"Cl 3p": 60, "Mn 3d": 37, "the rest": 3}, "shares_of_the_highest_filled_state_percent": {"Cl 3p": 77, "Mn 3d": 21, "the rest": 2}, "shares_of_the_lowest_empty_state_percent": {"Cl 3p": 58, "Mn 3d": 37, "the rest": 5}, "other_spins_edge_below_the_valence_band_top_eV": 0.43, "other_spins_edge_above_the_conduction_band_bottom_eV": 2.61, "top_and_bottom_have_opposite_spins": false}, "structure": {"cell": {"a": 6.74, "b": 6.794, "c": 6.741, "alpha": 65.19, "beta": 64.68, "gamma": 61.41}, "sites": [["Rb", "1a", 0, 0, 0], ["Li", "1a", 0.2609, 1.1726, 0.3051], ["Li", "1a", 0.3801, 0.4081, 0.713], ["Mn", "1a", 0.7757, 0.7309, 0.7185], ["Cl", "1a", -0.0634, 1.0258, 0.5187], ["Cl", "1a", -0.0177, 0.5485, 0.9874], ["Cl", "1a", 0.1545, 0.4543, 0.4869], ["Cl", "1a", 0.4629, 0.0292, 0.9656], ["Cl", "1a", 0.5646, 0.4887, 0.9219], ["Cl", "1a", 0.5856, 0.8615, 0.4511]], "relaxed_in": "r²SCAN+U+rVV10 (U = 1.7 eV on Mn)", "starting_structure": "a calculated one from the Alexandria database"}, "ground_state": {"method": "r²SCAN+U+rVV10", "program": "our DFT code", "energy_above_hull_meV_per_atom": 79, "magnetic_order": "ferromagnetic"}, "notes_on_the_results": {"notes": ["The highest energy at which Rb 4p holds most of the states is −8.59 eV, and the next band begins 3.85 eV above that.", "The remaining notes are on the crystal's structure and ground state.", "The crystal's relaxation moved far from the starting structure.", "The electrons with a U may settle in several states, and this is the lowest that a search found in this cell."]}, "run_times": {"this_property": ["Our DFT code, r²SCAN+U+rVV10 single point with density of states (10 atoms, 5×5×5 k-mesh, 10×10×10 k-mesh for the density of states, spin-polarised): 4.5 min on 16 vCPUs (Intel Xeon)."]}}